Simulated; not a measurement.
{"formula": "KAg2PSe3S", "space_group": "Cm", "property": "spin–orbit splittings at the band edges", "method": {"name": "r²SCAN with spin–orbit coupling", "program": "dft", "known_error": "In our tests on 11 semiconductors with no atom heavier than tellurium, r²SCAN's split-off energies were typically 5% under the measured ones (in Carrier and Wei, arXiv:cond-mat/0403409), while its gaps are usually too narrow, and its spin splittings have had only one test against measurement (Sakano et al., arXiv:1205.3005)."}, "notes": ["The bands, and so the gap, were made self-consistent with spin–orbit coupling, with no atom moved.", "Coordinates of k are in the reciprocal axes of the conventional cell.", "The remaining notes are on the crystal's structure and ground state.", "r²SCAN+rVV10 puts Cu's and Ag's filled d levels too high, so such a compound's gap is typically 0.6 to 1.1 eV too narrow, and can close."], "values": {"r²SCAN_gap_without_the_coupling_eV": 0.91, "r²SCAN_gap_with_the_coupling_eV": 0.91, "valence_top_at": "zone-boundary point k = (1, 0, −0.5)", "conduction_bottom_at": "Γ", "valence_spin_splitting_meV": 0, "valence_spin_splitting_coefficient_α_eV_Å": 0.1, "conduction_spin_splitting_meV": 0, "conduction_spin_splitting_coefficient_α_eV_Å": 0.1}, "structure": {"cell": {"a": 8.324, "b": 9.743, "c": 6.325, "beta": 130.02}, "sites": [["K", "2a", 0, 0, 0], ["Ag", "4b", 0.0139, 0.2564, 0.5034], ["P", "2a", 0.5115, 0, 0.0224], ["Se", "2a", 0.177, 0, 0.6419], ["Se", "4b", 0.1549, 0.311, 0.012], ["S", "2a", 0.5505, 0, 0.377]], "relaxed_in": "r²SCAN+rVV10", "starting_structure": "a calculated one from the Open Quantum Materials Database"}, "ground_state": {"method": "r²SCAN+rVV10", "program": "dft", "energy_above_hull_meV_per_atom": 6, "magnetic_order": "none"}, "notes_on_the_results": {"notes": ["Without the coupling, neither edge is a threefold level that lies clear of the other bands, so no split-off energy is given.", "Spins at the valence edge: the band's two branches lie within 1 meV of each other. Near the zone-boundary point k = (1, 0, −0.5) they part by 2αk, with a linear coefficient α of 0.10 eV Å roughly across [3 0 1] and next to nothing along it. The spins mix Rashba's pattern with Dresselhaus's. Their component along any one axis makes up at most 51% of their squared length, with each direction of k weighted by its splitting squared. Rashba's pattern makes up 16% of the spins' squared length, with the same weights.", "Spins at the conduction edge: the band's two branches lie within 1 meV of each other. Near Γ they part by 2αk, with a linear coefficient α of 0.10 eV Å roughly along [1 0 1], 0.07 along [0 1 0], and next to nothing at right angles to both. The spins mix Rashba's pattern with Dresselhaus's. Their component along any one axis makes up at most 63% of their squared length, with each direction of k weighted by its splitting squared. Rashba's pattern makes up 50% of the spins' squared length, with the same weights."]}, "run_times": {"this_property": ["r²SCAN single point, 2 runs (8 atoms): 26 s (60 k-points) and 36 s (192 k-points) on 4 vCPUs (Intel Xeon).", "r²SCAN single point with band energies (8 atoms, 5×5×5 k-mesh, bands at 203 k-points): 19 s on 16 vCPUs (Intel Xeon).", "r²SCAN single point with band energies, 2 runs (8 atoms, 5×5×5 k-mesh, bands at 22 k-points): 23 s each on 4 vCPUs (Intel Xeon).", "r²SCAN+SOC single point with band energies (8 atoms, 72 k-points, with a search for the band edges over many further k-points): 54 s on 16 vCPUs (Intel Xeon).", "Together these used 27 vCPU-minutes."]}}